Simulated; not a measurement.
{"formula": "Yb8Si11", "space_group": "Imm2", "property": "surface energy and work function", "of": {"face": "(0 0 1)", "terminations": ["2 Yb, with 2 Si at 0.70 Å beneath it as cut", "Yb, with Yb at 0.09 Å and 2 Si at 0.74 Å beneath it as cut"]}, "method": {"name": "r²SCAN on a slab", "program": "dft", "known_error": "In our r²SCAN tests, work functions were 0.2 eV too low on average and up to 0.7 (37 faces of 16 crystals), and five elements' mean surface energies within 21% of measurement; compounds' are untested."}, "notes": ["The surface stress is rough: in our test on one face of a metal, it went from 0.8 to 1.9 N/m with the mesh and the thickness.", "The cut breaks 24.6 Yb–Yb (3.65 to 3.70 Å) and 12.3 Yb–Si (3.00 to 3.02 Å) bonds per nm², for the two new faces together.", "The slab's two sides differ, so its energy and stress are their means, and any pair of numbers is in the order of the terminations.", "The slab is bare and stoichiometric. A learned potential (PET-OMat) chose its cut and starting positions, from which r²SCAN relaxed it, with its middle held. A reconstruction may have been missed, and no other thickness was tried.", "The values leave out spin–orbit coupling.", "The remaining notes are on the crystal's structure and ground state.", "r²SCAN binds trivalent Yb too weakly, by about 0.6 eV for each Yb atom beyond its usual error, and divalent YbCl₂ by 0.4, in our tests against measurement. It also puts Yb's filled 4f levels too high, which narrows the gap of a compound of divalent Yb or closes it."], "caution": "The crystal's structure or ground state is in some doubt; see the notes after the results.", "values": {"mean_surface_energy_J_per_m2": 0.77, "work_function_eV": [2.24, 2.36], "mean_tensile_surface_stress_averaged_over_directions_N_per_m": 0.8, "outer_atoms_move_out_from_slab_middle_A": [{"Yb": -0.06}, {"Yb": -0.04}]}, "structure": {"cell": {"a": 4.221, "b": 7.697, "c": 23.888}, "sites": [["Yb", "2a", 0, 0, 0], ["Yb", "2a", 0, 0, 0.2723], ["Yb", "2b", 0, 0.5, 0.0038], ["Yb", "2b", 0, 0.5, 0.2759], ["Yb", "4d", 0, 0.2501, 0.871], ["Yb", "4d", 0, 0.2566, 0.1447], ["Si", "2a", 0, 0, 0.3987], ["Si", "2a", 0, 0, 0.5917], ["Si", "2a", 0, 0, 0.6897], ["Si", "2b", 0, 0.5, 0.4015], ["Si", "2b", 0, 0.5, 0.6795], ["Si", "4d", 0, 0.2474, 0.4593], ["Si", "4d", 0, 0.255, 0.7451], ["Si", "4d", 0, 0.2923, 0.5583]], "relaxed_in": "r²SCAN", "starting_structure": "a calculated one from the Materials Project", "slab": {"atoms": 19, "thickness_A": 11.9, "surface_cell": {"a": 4.22, "b": 7.7, "gamma": 90.0}}}, "ground_state": {"method": "r²SCAN", "program": "dft", "energy_above_hull_meV_per_atom": 5, "magnetic_order": "none"}, "notes_on_the_results": {"notes": ["The remaining notes are on the crystal's structure and ground state.", "Spin–orbit coupling takes the ground state's density of states at the Fermi level from 0.78 to 2.35 per eV per atom. So large a change may come from a sharp peak, and is then unreliable."]}, "run_times": {"this_property": ["The learned potential PET-OMat, first guess at the structure, which DFT may not use (19 atoms): 11 s on 4 vCPUs (AMD EPYC).", "The learned potential PET-OMat, screening and relaxations of candidate slabs, 3 runs (at most 112 atoms): from 95 s (1 face) to 2.7 min (15 faces) on 16 vCPUs (Intel Xeon), summing to 6.0 min.", "r²SCAN relaxation in a fixed cell, 5 runs (cell with vacuum): from 38 s (19 atoms, 45 k-points, 4 steps) to 4.3 min (38 atoms, 27 k-points, 8 steps) on 16 vCPUs, summing to 12 min.", "r²SCAN single point, 8 runs: from 34 s (19 atoms, 104 k-points, cell with vacuum) to 4.4 min (38 atoms, 52 k-points, cell with vacuum) on 16 vCPUs (Intel Xeon), summing to 22 min.", "Together these used 11 vCPU-hours.", "These runs were for 5 cuts of its faces together."]}}